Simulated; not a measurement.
{"material": "amorphous Si₇₈Ca₂₂ oxynitride with 65% N", "family": "silicate glasses and oxynitrides", "design": {"base": "Si", "second": "Ca", "second_percent": 22, "third": null, "third_percent": 0, "fourth": null, "fourth_percent": 0, "nitrogen": 65}, "nominal_atomic_percent": {"Ca": 9.39, "N": 37.26, "O": 20.06, "Si": 33.29}, "method": "One cell of this glass, which learned potentials quenched from the melt and DFT then relaxed. One cell's values scatter about the glass's. Springs kept the hot anions from pairing. So fast a quench leaves more disorder than a real glass has, and the composition may really crystallise or unmix. VASP then calculated the cells in r²SCAN+rVV10 at one k-point, without spin. A cell counts as relaxed if no force is over 0.15 eV/Å. A learned potential proposes how the ions follow a strain or a field, and directions in which it slides are pinned. That can leave one cell's modulus a fifth too high. The moduli are Voigt's averages, an upper bound. Neighbours are counted within 1.32 times the cation's usual distance to its three nearest anions, and their means are over the cations. The mean bond length averages each kind of bond's median. The formation energy is from the elements' crystals and molecules, whose runs had their own cutoff and k-meshes, with no correction. The electrons' responses are plain r²SCAN's. The spectrum is of independent electrons on a finer mesh, with the empty bands raised by HSE06's shift. Tauc's line is fitted where α is 30,000 to 200,000 per cm, and no gap is given where it ends well below the cells' lowest transitions. The index is at 633 nm, from ε∞ in a finite field, with that spectrum's dispersion.", "check_against_measurements": {"summary": "Against measurements on dense films and bulk glasses of oxides and oxynitrides, this method's mean error, and its root-mean-square error in a change, were: density 1% low and 5% (45 cases); Young's modulus 18% low and 21% (29 cases); index 1% high and 3% (34 cases); dielectric constant κ 3% low and 37% (76 cases); Tauc gap 13% low and 23% (31 cases, and 1 with no value). Over amorphous materials of all sorts, they were 1% high and 2% for 50 bond lengths, and 1% high and 13% for 53 coordination numbers. No formation energy or thermal conductivity was compared.", "properties": {"density": {"bar": "met", "least_change_taken_as_resolved": "12%"}, "Young's modulus": {"bar": "missed, with an error in a change of 21% (23% among films), against a bar of 11% and 64% for predicting no change", "least_change_taken_as_resolved": "26%"}, "refractive index": {"bar": "missed, with an error in a change of 4.1% among films, against a bar of 3.5% and 19% for predicting no change", "least_change_taken_as_resolved": "7%"}, "dielectric constant κ": {"bar": "missed, with an error in a change of 37% (45% among films), against a bar of 15% and 90% for predicting no change", "least_change_taken_as_resolved": "45%"}, "Tauc gap": {"bar": "missed, with an error in a change of 23%, against a bar of 9% and 39% for predicting no change", "least_change_taken_as_resolved": "26%"}, "mean bond length": {"bar": "missed, with an error in a change of 2.7% among films, against a bar of 2% and 22% for predicting no change", "least_change_taken_as_resolved": "4%"}, "mean coordination number": {"bar": "missed, with an error in a change of 13% (15% among films), against a bar of 10% and 69% for predicting no change", "least_change_taken_as_resolved": "17%"}}}, "atoms_in_the_cell": {"Ca": 10, "N": 38, "O": 21, "Si": 34}, "density_g_per_cm3": 2.899, "youngs_modulus_gpa": 144.931, "mean_coordination": 4.432, "mean_bond_length_angstrom": 1.939, "formation_energy_ev_per_atom": -1.837, "static_dielectric_constant": 8.499, "refractive_index": 1.873, "tauc_gap_ev": 4.994, "bulk_modulus_gpa": 94.981, "shear_modulus_gpa": 58.173, "electronic_dielectric_constant": 3.42, "hse06_gap_between_levels_at_gamma_ev": 4.431, "failures": [], "structure_from_the_learned_potential": {"cubic_cell_side_angstrom": 10.874, "positions_angstrom": {"Ca": [[5.552, 0.727, 0.653], [5.315, 2.968, 8.824], [0.243, 8.197, 5.465], [9.465, 5.408, 1.968], [4.671, 7.283, 1.841], [1.744, 5.568, 2.849], [8.596, 10.321, 3.125], [8.21, 2.943, 3.902], [0.34, 4.177, 9.376], [6.733, 0.212, 6.832]], "N": [[8.154, 6.992, 5.876], [3.883, 10.172, 7.068], [9.258, 8.548, 1.874], [1.619, 2.322, 8.436], [9.964, 7.554, 10.202], [0.492, 8.199, 7.781], [8.822, 9.852, 5.546], [1.327, 3.369, 5.733], [7.967, 3.417, 8.424], [9.875, 1.089, 4.055], [8.361, 1.689, 6.1], [2.601, 10.254, 1.754], [7.586, 9.15, 10.492], [5.769, 2.78, 4.216], [6.216, 8.407, 6.614], [9.297, 5.916, 8.163], [4.309, 1.491, 2.614], [7.838, 0.656, 8.821], [1.859, 6.8, 9.644], [3.517, 7.488, 7.834], [1.262, 0.67, 10.674], [5.411, 6.152, 4.999], [8.692, 8.805, 8.077], [2.915, 10.364, 4.205], [6.425, 5.884, 7.921], [3.428, 4.025, 3.809], [3.902, 1.119, 9.656], [10.836, 5.893, 5.833], [6.979, 2.412, 10.784], [2.532, 9.526, 9.552], [1.655, 1.87, 3.225], [1.021, 8.427, 0.866], [5.045, 3.88, 1.274], [5.353, 7.25, 10.5], [3.458, 1.734, 5.454], [4.173, 5.007, 9.531], [7.003, 5.088, 10.273], [5.283, 9.569, 9.012]], "O": [[2.894, 7.704, 3.144], [5.335, 9.421, 1.009], [3.114, 5.638, 1.165], [8.507, 4.365, 5.948], [5.66, 2.046, 6.938], [9.746, 2.119, 10.141], [0.692, 9.249, 3.401], [0.139, 0.83, 6.488], [9.731, 10.278, 10.383], [7.608, 4.222, 2.008], [0.333, 5.55, 0.575], [2.534, 5.849, 5.306], [2.577, 3.215, 10.796], [10.354, 3.471, 2.812], [6.926, 0.798, 2.737], [10.257, 1.009, 1.609], [5.396, 0.057, 4.874], [4.315, 4.136, 6.329], [10.301, 3.181, 7.431], [10.854, 6.848, 3.063], [1.975, 5.105, 7.722]], "Si": [[3.829, 10.513, 8.87], [9.573, 0.602, 5.62], [4.799, 8.699, 7.553], [9.288, 5.778, 6.373], [1.35, 5.061, 6.172], [4.641, 3.225, 2.858], [0.657, 6.996, 10.797], [4.058, 5.225, 5.109], [6.761, 3.894, 0.685], [1.856, 9.912, 0.243], [8.118, 2.113, 9.599], [8.737, 3.037, 6.939], [1.976, 8.194, 8.587], [5.876, 8.805, 10.486], [3.653, 4.44, 0.282], [9.082, 8.684, 0.253], [0.759, 2.267, 7.034], [6.412, 6.673, 6.254], [2.342, 1.802, 9.823], [7.806, 5.12, 8.718], [3.006, 6.003, 8.661], [10.857, 8.252, 2.287], [2.36, 9.185, 3.122], [3.793, 0.049, 5.53], [5.683, 5.98, 9.549], [10.789, 1.91, 2.954], [2.821, 0.669, 2.855], [2.366, 2.739, 4.562], [5.681, 1.114, 3.65], [4.859, 2.711, 5.762], [10.486, 0.864, 0.019], [8.062, 8.628, 6.471], [9.911, 7.618, 8.494], [8.349, 10.047, 9.235]]}}, "structure_relaxed_by_dft": {"cubic_cell_side_angstrom": 10.84, "positions_angstrom": {"Ca": [[5.606, 0.714, 0.64], [5.312, 2.963, 8.814], [1.028, 7.744, 5.31], [9.257, 5.614, 1.951], [4.427, 7.299, 1.844], [1.395, 4.929, 2.568], [8.677, 10.261, 3.107], [8.219, 2.947, 3.894], [0.287, 4.148, 9.343], [6.729, 0.217, 6.798]], "N": [[8.112, 6.986, 5.827], [3.868, 10.153, 7.048], [9.262, 8.351, 1.872], [1.599, 2.314, 8.43], [9.982, 7.582, 10.111], [0.536, 8.129, 7.649], [8.663, 9.914, 5.493], [1.31, 3.298, 5.719], [7.942, 3.427, 8.42], [9.889, 1.117, 4.063], [8.328, 1.713, 6.077], [2.587, 10.246, 1.753], [7.558, 9.077, 10.47], [5.78, 2.797, 4.203], [6.196, 8.406, 6.579], [9.27, 5.93, 8.113], [4.344, 1.521, 2.582], [7.76, 0.658, 8.842], [1.855, 6.772, 9.605], [3.503, 7.457, 7.787], [1.252, 0.662, 10.648], [5.361, 6.189, 4.965], [8.682, 8.821, 8.014], [2.855, 10.445, 4.201], [6.397, 5.897, 7.901], [3.42, 4.039, 3.813], [3.894, 1.123, 9.651], [10.791, 5.797, 5.787], [6.963, 2.447, 10.782], [2.511, 9.493, 9.519], [1.684, 1.956, 3.154], [1.067, 8.365, 0.888], [5.024, 3.929, 1.271], [5.263, 7.217, 10.502], [3.495, 1.77, 5.458], [4.152, 4.982, 9.506], [7.002, 5.127, 10.256], [5.262, 9.528, 9.003]], "O": [[2.873, 7.79, 3.38], [5.294, 9.405, 1.022], [2.981, 5.589, 1.185], [8.429, 4.375, 5.94], [5.688, 2.077, 6.932], [9.714, 2.113, 10.112], [0.637, 9.204, 3.414], [0.098, 0.792, 6.525], [9.672, 10.251, 10.389], [7.568, 4.245, 2.038], [0.219, 5.514, 0.53], [2.49, 5.826, 5.365], [2.534, 3.213, 10.8], [10.339, 3.489, 2.744], [6.968, 0.787, 2.743], [10.218, 0.994, 1.618], [5.376, 0.068, 4.847], [4.322, 4.164, 6.312], [10.263, 3.185, 7.404], [0.145, 6.704, 3.037], [1.941, 5.038, 7.727]], "Si": [[3.815, 10.482, 8.858], [9.524, 0.602, 5.609], [4.794, 8.679, 7.522], [9.242, 5.784, 6.326], [1.313, 4.957, 6.183], [4.654, 3.263, 2.857], [0.651, 6.959, 10.747], [4.019, 5.247, 5.085], [6.735, 3.931, 0.698], [1.849, 9.868, 0.246], [8.085, 2.121, 9.589], [8.689, 3.053, 6.925], [1.969, 8.168, 8.537], [5.839, 8.756, 10.479], [3.626, 4.446, 0.286], [9.062, 8.619, 0.257], [0.731, 2.22, 7.036], [6.38, 6.682, 6.218], [2.328, 1.797, 9.812], [7.788, 5.141, 8.685], [2.989, 5.966, 8.623], [0.045, 8.132, 2.307], [2.317, 9.245, 3.151], [3.784, 0.087, 5.516], [5.654, 5.98, 9.525], [10.768, 1.918, 2.937], [2.842, 0.726, 2.808], [2.392, 2.733, 4.565], [5.706, 1.125, 3.634], [4.893, 2.745, 5.752], [10.45, 0.855, 0.025], [8.048, 8.631, 6.395], [9.91, 7.632, 8.399], [8.298, 10.007, 9.209]]}}, "run_times": ["melt and quench on the learned potential PET-MAD-S 1.6 (with VASP's single points, to correct its pressure), 6 runs (96 to 103 atoms): 5,459 to 11,321 s each on 4 vCPUs (AMD EPYC).", "r²SCAN+rVV10 relaxation in VASP, 6 runs (96 to 103 atoms): 210 to 509 s each on 16 vCPUs (AMD EPYC, Intel Xeon).", "r²SCAN response to a field in VASP, 4 runs (96 to 103 atoms): 628 to 2,612 s each on 16 vCPUs (AMD EPYC, Intel Xeon).", "r²SCAN+rVV10 force constants in VASP, 4 runs (96 to 103 atoms): 321 to 464 s each on 16 vCPUs (AMD EPYC, Intel Xeon).", "r²SCAN+rVV10 elastic constants in VASP, 6 runs (96 to 103 atoms): 476 to 1,169 s each on 16 vCPUs (AMD EPYC, Intel Xeon).", "HSE06 levels in VASP, 4 runs (96 to 103 atoms): 105 to 141 s each on 16 vCPUs (AMD EPYC, Intel Xeon).", "r²SCAN optical spectrum in VASP, 4 runs (96 to 103 atoms): 351 to 578 s each on 16 vCPUs (AMD EPYC, Intel Xeon)."]}